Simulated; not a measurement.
{"formula": "LaHfGa", "space_group": "P4/nmm", "property": "relaxed structure and formation energy", "method": {"name": "r²SCAN", "program": "dft", "known_error": "On alloys and other crystals with few anions or none in our tests, it missed measured formation enthalpies by 0.05 eV per atom and volumes by 1.5% on average. Its competing phases and elements may have used any of our builds. Put on one zero, their energies agreed within 0.13 meV per atom in nine of ten, but about one magnetic run in fifty ended in another state."}, "notes": ["A learned potential took the relaxation's first steps, and DFT finished it. No distortion of lower symmetry was looked for, except any that an order of spins or orbitals brings, so the crystal may be unstable against one.", "The values with spin–orbit coupling rest on a further run, with no atom moved and the spins started along c. All the others leave it out.", "The hull is built from a list of measured and predicted phases of these elements, in the same method. Most of those were relaxed by a learned potential and then loosely by DFT, which in a few left the potential's cell as it was.", "In our tests the cohesive energies of 22 transition metals missed by 0.4 eV per atom on average, and a compound carries its elements' errors in proportion.", "The states at the Fermi level are averaged over about 0.1 eV.", "The formation energy is relative to double hcp La, hcp Hf and α-Ga.", "Our list of phases has no other structure of this formula, so none was compared.", "r²SCAN can give a metal moments that are too large, or that the real one lacks, and can choose the wrong order."], "structure": {"origin_choice": 2, "cell": {"a": 4.415, "c": 8.018}, "sites": [["La", "2c", 0.25, 0.25, 0.3497], ["Hf", "2a", 0.75, 0.25, 0], ["Ga", "2c", 0.25, 0.25, 0.7748]], "relaxed_in": "r²SCAN", "before_relaxation": {"source": "a calculated one from the Alexandria database", "space_group": "P4/nmm", "origin_choice": 2, "cell": {"a": 4.379, "c": 8.123}, "sites": [["La", "2c", 0.25, 0.25, 0.3448], ["Hf", "2a", 0.75, 0.25, 0], ["Ga", "2c", 0.25, 0.25, 0.7681]]}}, "values": {"formation_energy_eV_per_atom": -0.401, "energy_above_hull_meV_per_atom": 82, "cohesive_energy_eV_per_atom": 4.78, "band_gap_eV": 0.0, "states_at_fermi_level_per_eV_per_atom": 0.82, "unenhanced_sommerfeld_coefficient_mJ_per_K2_per_mol_of_atoms": 1.92, "density_g_per_cm3": 8.23, "volume_Å3_per_atom": 26.04, "magnetic_order": "antiferromagnetic", "kind_of_order_is_decided_in_this_method": true, "net_moment_μB_per_formula_unit": 0.0, "formation_energy_with_spin_orbit_eV_per_atom": -0.402, "band_gap_with_spin_orbit_eV": 0.0, "states_at_fermi_level_with_spin_orbit_per_eV_per_atom": 0.82, "dimensions_of_bonding": 3, "is_polar": false, "nearest_neighbours_Å": {"Hf–Ga": 2.85, "La–Ga": 3.28}, "neighbours": {"La": "5 Ga (4 at 3.28 and 1 at 3.41 Å), 4 Hf at 3.57 Å and 4 La at 3.94 Å", "Hf": "4 Ga at 2.85 Å, 4 Hf at 3.12 Å and 4 La at 3.57 Å [cuboctahedron]", "Ga": "4 Hf at 2.85 Å and 5 La (4 at 3.28 and 1 at 3.41 Å)"}, "lowest_mixture_of_other_formulas": [{"formula": "La5Ga3", "space_group": "P4/ncc", "share_of_atoms": 0.533, "formation_energy_eV_per_atom": -0.557, "structure_is_from": "the Materials Project"}, {"formula": "Hf2Ga", "space_group": "I4/mcm", "share_of_atoms": 0.4, "formation_energy_eV_per_atom": -0.466, "structure_is_from": "the Materials Project"}, {"formula": "Hf", "share_of_atoms": 0.067}], "energy_above_that_mixture_meV_per_atom": 82}, "run_times": {"relaxation_and_ground_state": ["The learned potential PET-MAD, first guess at the structure, which DFT may not use (6 atoms): 17 s on 4 vCPUs (AMD EPYC).", "r²SCAN single point, 10 runs: from 10 s (6 atoms, 294 k-points, light settings) to 88 s (12 atoms, 196 k-points, spin-polarised, light settings) on 4 vCPUs (Intel Xeon), summing to 5.5 min.", "r²SCAN single point, 3 runs (12 atoms, spin-polarised): from 21 s (288 k-points) to 77 s (192 k-points, light settings) on 16 vCPUs, summing to 2.1 min.", "r²SCAN relaxation (6 atoms, 294 k-points, spin-polarised, 5 steps): 41 s on 16 vCPUs (Intel Xeon).", "r²SCAN single point with band energies (12 atoms, 288 k-points, bands at 100 k-points, spin-polarised): 46 s on 16 vCPUs (AMD EPYC).", "r²SCAN single point with density of states (12 atoms, 98 k-points, 784-point k-mesh for the density of states, spin-polarised): 52 s on 16 vCPUs (Intel Xeon).", "r²SCAN+SOC single point with density of states (12 atoms, 98 k-points, 784-point k-mesh for the density of states): 73 s on 16 vCPUs (AMD EPYC).", "Together these used 1.9 vCPU-hours."]}}